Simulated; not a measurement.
{"formula": "Sr4SbNTe", "space_group": "Cmcm", "property": "Seebeck coefficient against doping and temperature", "of": {"carriers": "electrons"}, "method": {"name": "Boltzmann equation at a constant relaxation time, on r²SCAN's bands with spin–orbit coupling and without rVV10", "program": "The DFT code and BoltzTraP2 26.3.1", "known_error": "In our tests on 18 doped crystals with gaps under 1 eV in r²SCAN, it missed 76 measured coefficients by 24 μV/K in the median, and nine in ten by under 100. Our checks add no k-points between the lines that a note describes, so a value can occasionally be off by several times what they show, above all where many bands cross near an edge, as in a supercell."}, "notes": ["Each mass is that of one parabolic band with as many electrons and the same conductivity or Seebeck coefficient. Those are of the electrons alone, and count the undoped crystal's own among them.", "The values without an axis are for grains of all orientations side by side.", "While one sign of carrier conducts, the coefficient depends on how the relaxation time changes with energy, and not on its length. The second set of values has scattering in proportion to the density of states, which in doped crystals missed measurements by more, nearly always falling short, and sometimes had the wrong sign.", "The highest power factor is sought among the dopings of 10¹⁷ to 10²¹ per cm³ that give the coefficient the carriers' own sign, and leave the Fermi level within 0.5 eV of the gap.", "Doping only moves the Fermi level in the static crystal's bands, which is crude at 10²¹ per cm³. Phonon drag and polarons are left out, and whether the crystal can be so doped or so heated isn't calculated.", "The remaining notes are on the crystal's structure and ground state.", "Without spin–orbit coupling, a narrow gap in r²SCAN+rVV10 of a compound of Sb, Te, Hg or Tl can be too wide as well as too narrow."], "caution": "Some of these results are doubtful; see the notes after them.", "structure": {"cell": {"a": 7.178, "b": 16.815, "c": 7.179}, "sites": [["Sr", "4c", 0, 0.0883, 0.25], ["Sr", "4c", 0, 0.4061, 0.25], ["Sr", "8d", 0.25, 0.25, 0], ["Sb", "4c", 0, 0.89, 0.25], ["N", "4c", 0, 0.253, 0.25], ["Te", "4c", 0, 0.6083, 0.25]], "relaxed_in": "r²SCAN+rVV10", "starting_structure": "a calculated one from the Alexandria database"}, "values": {"net_doping_per_cm3": [1e+18, 1e+19, 1e+20, 1e+21], "seebeck_coefficient_microvolt_per_K": {"300 K": [-364, -178, -53, null], "600 K": [-455, -263, -102, null], "900 K": [-338, -314, -142, null]}, "seebeck_coefficient_with_scattering_by_density_of_states_microvolt_per_K": {"300 K": [-316, -135, -27, null], "600 K": [-403, -211, -59, null], "900 K": [-394, -258, -89, null]}, "seebeck_coefficient_by_axis_microvolt_per_K": {"a": {"300 K": [-363, -177, -53, null], "600 K": [-454, -262, -101, null], "900 K": [-331, -313, -142, null]}, "b": {"300 K": [-369, -183, -57, null], "600 K": [-462, -270, -106, null], "900 K": [-390, -319, -142, null]}, "c": {"300 K": [-363, -177, -53, null], "600 K": [-454, -262, -101, null], "900 K": [-330, -313, -142, null]}}, "conductivity_over_relaxation_time_1e18_per_ohm_m_s": {"300 K": [0.085, 0.83, 7.2, null], "600 K": [0.079, 0.78, 7.0, null], "900 K": [0.11, 0.73, 6.6, null]}, "conductivity_over_relaxation_time_by_axis_1e18_per_ohm_m_s": {"a": {"300 K": [0.11, 1.1, 9.2, null], "600 K": [0.1, 1.0, 8.9, null], "900 K": [0.15, 0.94, 8.5, null]}, "b": {"300 K": [0.032, 0.32, 3.0, null], "600 K": [0.031, 0.31, 3.0, null], "900 K": [0.045, 0.3, 2.8, null]}, "c": {"300 K": [0.11, 1.1, 9.3, null], "600 K": [0.1, 1.0, 9.0, null], "900 K": [0.15, 0.95, 8.6, null]}}, "undoped_seebeck_coefficient_microvolt_per_K": {"300 K": -313, "600 K": -180, "900 K": -132}, "undoped_seebeck_coefficient_with_scattering_by_density_of_states_microvolt_per_K": {"300 K": -764, "600 K": -496, "900 K": -370}, "undoped_seebeck_coefficient_by_axis_microvolt_per_K": {"a": {"300 K": -347, "600 K": -172, "900 K": -117}, "b": {"300 K": -210, "600 K": -245, "900 K": -245}, "c": {"300 K": -312, "600 K": -169, "900 K": -115}}, "undoped_conductivity_over_relaxation_time_1e18_per_ohm_m_s": {"300 K": 1.6e-06, "600 K": 0.0043, "900 K": 0.079}, "undoped_conductivity_over_relaxation_time_by_axis_1e18_per_ohm_m_s": {"a": {"300 K": 2.1e-06, "600 K": 0.0056, "900 K": 0.1}, "b": {"300 K": 6.7e-07, "600 K": 0.0017, "900 K": 0.029}, "c": {"300 K": 2.2e-06, "600 K": 0.0057, "900 K": 0.1}}, "undoped_carriers_of_each_sign_per_cm3": {"300 K": 12000000000000.0, "600 K": 3.6e+16, "900 K": 7.2e+17}, "fermi_level_above_the_conduction_band_bottom_eV": {"300 K": [-0.04, 0.03, 0.19, null], "600 K": [-0.14, -0.02, 0.18, null], "900 K": [-0.24, -0.08, 0.16, null]}, "conductivity_mass_in_electron_masses": {"300 K": [0.33, 0.34, 0.39, null], "600 K": [0.36, 0.36, 0.4, null], "900 K": [0.39, 0.39, 0.42, null]}, "seebeck_mass_in_electron_masses": {"300 K": [0.36, 0.37, 0.39, null], "600 K": [0.37, 0.38, 0.4, null], "900 K": [0.39, 0.39, 0.41, null]}, "highest_power_factor_over_relaxation_time_1e10_W_per_m_K2_s": {"300 K": 2.8, "600 K": 7.5, "900 K": 13}, "doping_at_that_power_factor_per_cm3": {"300 K": 2e+19, "600 K": 6e+19, "900 K": 1e+20}, "seebeck_coefficient_at_that_power_factor_microvolt_per_K": {"300 K": -133, "600 K": -135, "900 K": -135}, "gap_of_these_bands_eV": 0.69}, "ground_state": {"method": "r²SCAN+rVV10", "program": "dft", "energy_above_hull_meV_per_atom": 26, "magnetic_order": "none"}, "notes_on_the_results": {"notes": ["The undoped crystal's own electrons and holes change the coefficient by 10 μV/K or more up to 10¹⁸ per cm³ at 900 K, and the second set's often at heavier doping and lower temperature too. Those values hang on the gap, and on giving electrons and holes the same relaxation time. r²SCAN usually makes a gap too narrow. HSE06 gives these bands a gap of 1.09 eV.", "The bands have a gap of 0.69 eV, against a gap of 0.73 eV without spin–orbit coupling.", "Within 0.3 eV of their bottom, the conduction bands have minima at the zone-boundary point k = (0, 1, 0) (one valley). Here k is in the reciprocal axes of the conventional cell. Valleys with a barrier of under 15 meV between them count as one. Where two bands cross, the interpolation can make the crossing look like a valley.", "The sums count the calculated bands' states within 1.2 eV of the band edges, with BoltzTraP2's limit on the Fermi function's argument (fd._FD_XMAX) set to 60. For the second set, our script finds the mean squared velocity at each energy in bins of 0.005 meV, on up to eight randomly shifted k-meshes.", "BoltzTraP2 interpolated the bands from 235 k-points that symmetry leaves distinct, and misses further points near the edges by about 1 meV. The crystal's lattice planes lie up to 8.4 Å apart, so each k-point near a band edge was put on a line of 16 across the zone, at right angles to those planes. As a check, the sums were repeated with lines of half as many, and with a Fourier series that is smoother from one line to the next, each time with other random shifts. That changes the given tables of Seebeck coefficients and conductivities by 3% or less, with a coefficient's size taken as at least 86 μV/K and at most 500.", "The undoped values hang on the gap, and the coefficient above all on the assumption that electrons and holes have the same relaxation time. At 300 and 600 K they hold only for a perfect crystal, since a real one's defects can outnumber so few carriers.", "A null Seebeck coefficient at one doping is where the Fermi level would lie over 0.5 eV beyond the gap, which wasn't calculated."]}, "run_times": {"this_property": ["r²SCAN single point, 2 runs (14 atoms): 13 s (24 k-points) and 33 s (120 k-points) on 4 vCPUs (AMD EPYC).", "r²SCAN single point with band energies (14 atoms, 75 k-points, bands at 62 k-points): 14 s on 16 vCPUs (AMD EPYC).", "r²SCAN single point with band energies (14 atoms, 75 k-points, bands at 8 k-points): 19 s on 4 vCPUs (AMD EPYC).", "r²SCAN+SOC single point with band energies, 3 runs (14 atoms, 48 k-points): from 22 s (bands at 27 k-points) to 85 s (bands at 68 k-points) on 16 vCPUs, summing to 2.8 min.", "r²SCAN+SOC single point with band energies (14 atoms, 48 k-points, bands at 125 k-points): 4.7 min on 16 vCPUs (Intel Xeon).", "BoltzTraP2, band interpolation and Boltzmann transport, 3 runs (14 atoms, 11 bands): from 10 s to 14 s (both of those: 235 irreducible k-points) on 4 vCPUs (AMD EPYC), summing to 37 s.", "BoltzTraP2, band interpolation and search for valleys (14 atoms, 11 bands, 116 irreducible k-points): 2 s on 4 vCPUs (AMD EPYC).", "Together these used 2.2 vCPU-hours."]}}